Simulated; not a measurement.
{"formula": "MgHgSe2", "space_group": "P1", "property": "effective masses", "method": {"name": "r²SCAN+rVV10 without spin–orbit coupling or phonons, as the bare bands' conductivity masses, averaged over each edge's carriers at 300 K", "program": "The DFT code and BoltzTraP2 26.3.1", "known_error": "In our tests against HSE06 with spin–orbit coupling, r²SCAN's mean masses were 8% off for the electrons of 12 semiconductors and 13% off for the holes of nine, which were mostly too light."}, "notes": ["A carrier's mass is the harmonic mean over directions.", "The distance to the next band is the least at one k-point, among the states within 0.1 eV of the edge.", "Spin–orbit coupling on its heavy atoms can change the masses markedly.", "The remaining notes are on the crystal's structure and ground state.", "The gap in r²SCAN+rVV10 is typically 20 to 30% too narrow, by our tests."], "caution": "The crystal's structure or ground state is in some doubt; see the notes after the results.", "structure": {"cell": {"a": 4.01, "b": 6.651, "c": 8.079, "alpha": 89.31, "beta": 77.07, "gamma": 87.2}, "sites": [["Mg", "1a", 0, 0, 0], ["Mg", "1a", 0.3419, 0.4776, 0.3008], ["Hg", "1a", 0.7243, 0.5425, 0.8002], ["Hg", "1a", 0.8851, 0.0084, 0.5221], ["Se", "1a", 0.2392, 0.6873, 0.576], ["Se", "1a", 0.4834, 0.7513, 0.0763], ["Se", "1a", 0.5816, 0.1691, 0.8182], ["Se", "1a", 0.8788, 0.2402, 0.2658]], "relaxed_in": "r²SCAN+rVV10", "starting_structure": "a calculated one from the Alexandria database"}, "values": {"electron_mass_mₑ": 0.19, "electron_masses_by_direction_mₑ": {"at 11° from [01−1]": 0.15, "at 20° from [1−1−1]": 0.18, "at 29° from a": 0.27}, "electron_density_of_states_mass_mₑ": 0.19, "effective_density_of_conduction_states_at_300_K_per_cm3": 2e+18, "conduction_bottom_at": "Γ", "distance_to_the_next_conduction_band_eV": 1.4, "hole_mass_mₑ": 1.1, "hole_masses_by_direction_mₑ": {"at 11° from [11−1]": 0.58, "at 22° from [1−1−1]": 1.7, "at 26° from a": 2.4}, "hole_density_of_states_mass_mₑ": 1.7, "effective_density_of_valence_states_at_300_K_per_cm3": 5.5e+19, "valence_top_at": "Γ", "distance_to_the_next_valence_band_eV": 0.05}, "ground_state": {"method": "r²SCAN+rVV10", "program": "dft", "energy_above_hull_meV_per_atom": 69, "magnetic_order": "none"}, "notes_on_the_results": {"notes": ["The remaining notes are on the crystal's structure and ground state.", "Another structure of this formula, one from Alexandria in space group Pmn2_1, lies 34 meV per atom below the crystal."]}, "run_times": {"this_property": ["r²SCAN+rVV10 single point with band energies, 5 runs (8 atoms, 48 k-points): from 12 s (bands at 132 k-points) to 17 s (bands at 320 k-points) on 16 vCPUs (AMD EPYC), summing to 72 s.", "BoltzTraP2, band interpolation and Boltzmann transport (8 atoms, 5 bands, 657 irreducible k-points): 11 s on 4 vCPUs (Intel Xeon).", "Together these used 20 vCPU-minutes."]}}